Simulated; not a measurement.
{"material": "monolayer GaS on Td-MoTe₂", "family": "contacts to monolayer semiconductors", "design": {"channel": "GaS", "contact": "Td-MoTe2", "face": null}, "system": "monolayer GaS on Td-MoTe₂", "channel": "GaS", "contact": "Td-MoTe₂", "contact_structure": "Td, of 1T′ sheets", "contact_face": "(001)", "method": "One unstrained sheet on a slab of the contact, relaxed in r²SCAN+rVV10 by our DFT code, with 0.1 eV of Gaussian smearing, from a structure that the learned potential PET-MAD had chosen and relaxed. The free sheet's HSE06 band edges, with spin–orbit shifts from r²SCAN in VASP, are placed by the electrostatic potential at the sheet's innermost atoms. The values are the cells' weighted mean.", "check_against_measurements": {"summary": "Against published spectra of 18 monolayers on clean conductors (such as those of Bruix et al.), hole barriers were 0.20 eV off (root mean square, and 0.64 at worst), and the change from one channel to another 0.13 eV off, while three monolayer transistors' electron barriers (Xing et al. and Liu et al.) were 0.16 to 0.63 eV under the calculated ones. The change from one contact to another is much less sure: in those spectra it was 0.23 eV off, no better than predicting no change (0.20), and in devices, mostly of thicker flakes that were calculated as one sheet, it was 0.34 eV off against 0.42, a gain that rests on one laboratory's series, with only 5 of 14 large calculated changes measured at half their size or more. One more measured contact gave no result, as its relaxation didn't settle. A later comparison, with one spectrum each of MoSSe, WSSe, PtTe₂, phosphorene, arsenene and PbI₂ (such as that of Sakano et al.), was worse: their hole barriers were 0.38 eV off (0.73 for phosphorene), and a change of channel 0.41 eV, against 0.73 for predicting none. Beyond those, only the dichalcogenides of Mo and W, PtSe₂, InSe and GaSe were compared. The other properties, the metallic compounds and most of the other contacts weren't.", "properties": {"electron barrier": {"bar": "missed, with an error of 0.23 eV in a change of contact in spectra, against 0.20 for predicting no change, though it met the bar in devices and, over all the spectra, for a change of channel", "least_change_taken_as_resolved": "0.45 eV"}, "hole barrier": {"bar": "missed, with an error of 0.23 eV in a change of contact in spectra, against 0.20 for predicting no change, though it met the bar in devices and, over all the spectra, for a change of channel", "least_change_taken_as_resolved": "0.45 eV"}}, "failed": {"a barrier's change between two contacts, against spectra": "an error in a change of 0.23 eV, against a bar of 0.40 and 0.20 for predicting no change, though it beat that against devices"}}, "limits": "This is an ideal, clean and static contact to an undoped sheet, unlike a metal that is evaporated straight onto one. The free sheet's edges are moved rigidly, which leaves out the contact's screening of the gap and the mixing of their states. Barriers read from transistors can be far lower. Only pure Fe, Co and Ni have spin, and no charge density wave is looked for, though a contact's free top layer can relax into one. The sheet can shift one thin slab's work function by up to about 0.3 eV.", "definitions": "The electron barrier is the sheet's conduction edge less the Fermi level, and the hole barrier the Fermi level less its valence edge. The spacing is between the two facing planes of atoms. The work of separation parts the two without letting either relax.", "free_sheet": {"structure": "GaSe type", "lattice_A": [3.576, 3.576], "ionisation_energy_eV": 6.808, "electron_affinity_eV": 3.534}, "values": {"electron_barrier_eV": 1.216, "hole_barrier_eV": 2.058, "work_function_of_slab_underside_eV": 4.803, "vacuum_level_change_on_adding_sheet_eV": -0.047, "rigid_work_of_separation_J_per_m2": 0.256, "spacing_between_outer_planes_A": 3.268}, "cells": [{"contact_thickness": "2 layers", "contact_strains": [0.0239, -0.0203], "area_A2": 22.15, "weight": 1, "values": {"electron_barrier_eV": 1.216, "hole_barrier_eV": 2.058, "work_function_of_slab_underside_eV": 4.803, "vacuum_level_change_on_adding_sheet_eV": -0.047, "rigid_work_of_separation_J_per_m2": 0.256, "spacing_between_outer_planes_A": 3.268}, "largest_force_eV_per_A": 0.013, "structure_from_learned_potential": {"cell_A": [[3.576, 0.0, 0.0], [0.0, 6.194, 0.0], [0.0, 0.0, 33.065]], "symbols": ["Ga", "Ga", "S", "S", "Ga", "Ga", "S", "S", "Te", "Te", "Mo", "Mo", "Te", "Te", "Te", "Te", "Mo", "Mo", "Te", "Te"], "positions_A": [[1.782, 5.485, 24.979], [1.78, 5.493, 22.53], [1.784, 7.552, 26.06], [1.782, 7.566, 21.463], [3.573, 8.588, 24.986], [3.57, 8.597, 22.54], [3.57, 10.653, 26.065], [3.568, 10.654, 21.445], [-0.014, 0.342, 18.302], [1.769, 3.456, 17.733], [1.772, 5.917, 16.35], [-0.014, 1.956, 16.139], [-0.015, 4.406, 14.787], [1.774, 1.336, 14.184], [1.788, 4.398, 11.119], [0.0, 1.271, 10.513], [0.0, 5.032, 9.165], [1.788, 2.803, 8.953], [1.788, 0.372, 7.572], [0.0, 3.428, 7.0]]}, "structure_after_dft": {"cell_A": [[3.576, 0.0, 0.0], [0.0, 6.194, 0.0], [0.0, 0.0, 33.065]], "symbols": ["Ga", "Ga", "S", "S", "Ga", "Ga", "S", "S", "Te", "Te", "Mo", "Mo", "Te", "Te", "Te", "Te", "Mo", "Mo", "Te", "Te"], "positions_A": [[1.784, 5.461, 24.963], [1.784, 5.457, 22.523], [1.784, 7.525, 26.04], [1.784, 7.53, 21.463], [3.572, 8.562, 24.971], [3.572, 8.562, 22.535], [3.572, 10.627, 26.044], [3.572, 10.618, 21.445], [0.001, 0.358, 18.186], [1.789, 3.494, 17.616], [1.789, 5.951, 16.249], [0.002, 1.983, 16.036], [0.001, 4.441, 14.711], [1.79, 1.379, 14.094], [1.788, 4.398, 11.221], [0.0, 1.271, 10.601], [0.0, 5.032, 9.28], [1.788, 2.803, 9.06], [1.788, 0.372, 7.703], [0.0, 3.428, 7.122]]}}], "run_times": ["starting structure from the learned potential PET-MAD (20 atoms): 30 s on 16 vCPUs (Intel Xeon).", "r²SCAN+rVV10 relaxation in our DFT code (20 atoms): 74 s on 16 vCPUs (AMD EPYC).", "r²SCAN+rVV10 single point in our DFT code (20 atoms): 41 s on 16 vCPUs (AMD EPYC).", "r²SCAN+rVV10 single points on the whole and its two parts in our DFT code (20 atoms): 46 s on 16 vCPUs (Intel Xeon)."]}